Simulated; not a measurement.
{"fragment": "MoO2I2", "formula": "MoO2I2", "covered_by": "NH*, 12 in the cell, or 10.7 a nm²", "face": "Mo(110)", "about": "Part of a network of reactions for the thermal atomic layer deposition of Mo on itself. The slab was cut from the crystal at rev-vdW-DF2's lattice (a = 3.149 Å), and is 6.7 Å thick, with its lowest 50% of atoms held. In rev-vdW-DF2's tests of this slab with Cl, CO and an adatom, a finer k-mesh than the energies' moved an energy of adsorption by up to 0.03 eV (1.5%), a wider cell (where the site was the same) by 0.02 eV (0.8%), and more held layers by 0.02 eV (0.9%), where the percentages are of those energies' mean size. ", "method": "Plane-wave PAW DFT in our DFT code. rev-vdW-DF2 made the structures and vibrations, from starts that learned potentials proposed, and r²SCAN+rVV10, optB88-vdW and RPBE are single points on those structures. optB88-vdW is close kin to rev-vdW-DF2, so their agreement shows little. RPBE has no dispersion, so it binds large fragments too weakly, to the slab and to each other. A star marks what is adsorbed. Energies are electronic, with no zero-point energy unless they say so. PET-MAD ran with D3 dispersion. The slab is Mo64, with its lowest 32 atoms held, in a cell of 1.12 nm² by 25 Å, with a dipole correction. Its k-mesh is 2×2 shifted for structures and 3×3 for energies, which are extrapolated from a Gaussian smearing of 0.2 eV. Each energy had a search for lower electronic states. rev-vdW-DF2's also tested for a magnet, and the other methods have spin only where it found one. In a bond or a structure the slab's atoms are marked (s) and the layer's (l), and z is from the slab's highest atom under the layer alone. Atoms count as bonded within 1.22 times the sum of their covalent radii plus 0.1 Å, and hollows of different stacking aren't told apart. Wavenumbers are with the slab held still, so by the reduced mass the stretch of a bond to one of its atoms is too low, by up to about half where that atom is much the lighter. The layer is held still too, so the stretch of a heavy atom's bond to one of its light atoms can be several times too low. The layer's copies are spectators, and whatever the equation names is added to them. Every structure has that same count, which stay whole on the slab but are arranged anew, and its energy is taken against the layer alone, as its own search arranged it, which needn't be the lowest way. What is added can squeeze the spectators into the rest of a small cell, which can cost more than on a wide face at this coverage. Only a metal atom that is added, bare or in a complex, may bond to spectators, and not if one of its ligands is their like. Any other bond to one counts as another species, and so as another step. Whether such a layer would form, or last at a process's temperature, isn't tested here.", "the_layer_alone_in_rev-vdW-DF2": {"copies_by_their_bonds": {"N to 3 Mo": 8, "N to 4 Mo": 4}}, "known_errors": ["Against 9 binding energies of H, O and small molecules on Ru, Rh and Ir, derived from measurements, the mean absolute error was 0.33 eV (29% of the mean size) in rev-vdW-DF2, 0.49 (43%) in r²SCAN+rVV10, 0.33 (29%) in optB88-vdW and 0.29 (25%) in RPBE. In rev-vdW-DF2, all of them were too strong. RPBE's error is mostly that of NH₃ and two alkanes, which it binds too weakly or not at all. In rev-vdW-DF2, 7 differences between them of over 0.2 eV (0.61 on average) were 25% off, and 100% had the right sign. So rev-vdW-DF2 missed our pass mark (0.2 eV and 25%, with differences under 50% off and 85% right in sign). Trends between faces are barely tested. No measured case had a halogen, a precursor or a large ligand, or was on Mo or a compound.", "In all 26 whole reactions that were checked against tabulated enthalpies (of metal halides, carbonyls and RuO₄), all four methods put the way from the gaseous precursor to the film too far uphill, by a mean 1.6 to 1.9 eV a molecule (47% to 57% of the mean size). Their spread doesn't show this error, and how it's shared among the steps is unknown.", "That check is of clean faces. Among spectators only two values were checked, water's binding among O on Ru and CO's barrier to burning among O on Rh (with 0.44 of a layer, against the measured 0.5), and the mean absolute error was 0.18 eV (20% of the mean size) in rev-vdW-DF2, 0.33 (37%) in r²SCAN+rVV10, 0.18 (21%) in optB88-vdW and 0.27 (30%) in RPBE. These are too few for a pass.", "A lower arrangement may exist. A fragment that is no step's reactant has seldom had such a start.", "Of 161 random states and tops on covered faces, a search twice as long from another seed found one lower by over 0.1 eV for 29 (18%), by 1.12 eV at most, and only a higher one for 25. It found one for 1 of the 2 that had none.", "In 14 random cases with no spin in the narrower cells, VASP's r²SCAN+rVV10 gave the saddles' heights over their two ends within 0.008 eV of this program's on average (1.0% of their mean size), and 0.04 eV at worst."], "search": "The learned potential PET-MAD relaxed 56 starts, and then 48 changes to the lowest. The starts brought the free molecule down onto the layer or into a hole in it, or took its poses from the clean face, so a lower form may lie behind a barrier. Some were set aside, as two spectators came within bonding distance (19 starts); it bonded to a spectator (3 starts); it broke up (1 start). Another learned potential relaxed the lowest again. DFT relaxed 6 of the proposed structures.", "reaction": "MoO2I2(g) → MoO2I2*", "its_energy_eV": {"covered": {"rev-vdW-DF2": -3.0, "r²SCAN+rVV10": -3.5, "optB88-vdW": -2.99, "RPBE": -0.72, "range": "2.78 eV, 109% of their mean size (0.51 eV without RPBE)", "signs": "agree"}, "clean": {"rev-vdW-DF2": -6.28, "r²SCAN+rVV10": -7.0, "optB88-vdW": -6.14, "RPBE": -4.01}}, "rise_from_the_clean_face_eV": {"rev-vdW-DF2": 3.28, "r²SCAN+rVV10": 3.5, "optB88-vdW": 3.15, "RPBE": 3.3, "range": "0.35 eV, 11% of their mean size (0.35 eV without RPBE)", "signs": "agree"}, "entrance": "PET-MAD pressed the molecule through the layer onto the slab and lifted it off in several ways, and DFT relaxed only the highest point of the lowest one or two, with the height of its centre held and springs that keep its bonds from stretching far, which can raise it. A point whose layer then moved by over 0.8 Å is passed over, so the easiest way in may be lower. It lay 5.1 Å from the slab, and at -0.77 eV against the free molecule in rev-vdW-DF2. So no clear barrier over the gas was seen, but the potential may hide one further in.", "in_rev-vdW-DF2": {"bonded": "Mo to 3 Mo; I to 3 Mo; O to 3 Mo; Mo to a spectator's N", "bonded_on_the_clean_face": "Mo to 4 Mo; I to 4 Mo (×2); O to 3 Mo (×2)", "bonds_to_the_slab_Å": {"Mo1–Mo(s)": [2.7, 2.84, 3.16], "I3–Mo(s)": [2.9, 3.21, 3.26], "O5–Mo(s)": [2.03, 2.09, 2.15]}, "own_bonds_Å": {"Mo1–I2": 2.81, "Mo1–I3": 2.99, "Mo1–O4": 1.71, "Mo1–O5": 2.11}, "bader_charge_e": -1.3, "bader_charges_e": {"Mo1": 1.55, "I2": -0.49, "I3": -0.39, "O4": -0.84, "O5": -1.12}, "work_function_eV": {"the_layer_alone": 2.9, "with_it": 4.56}, "wavenumbers_cm-1": "31 33 47 76 85 94 156 165 191 215 239 366 455 610 910", "to_the_nearest_spectators_Å": ["Mo1–N(l) 2.10", "O5–N(l) 2.66", "I2–H(l) 2.78"], "structure_Å": "Mo1 0.00 0.00 2.29; I2 -0.13 1.97 4.29; I3 -2.36 -1.81 2.57; O4 0.69 -1.27 3.20; O5 -1.24 1.35 1.24; Mo(s) -1.52 -0.24 -0.09; Mo(s) 1.29 -0.37 -0.05; Mo(s) 0.31 2.16 0.01; Mo(s) -0.72 -2.73 -0.09; Mo(s) -3.51 -2.45 -0.01; Mo(s) -2.45 2.36 -0.03; N(l) 1.52 1.15 1.41; N(l) -3.88 1.73 1.29; H(l) 0.68 3.69 2.26"}, "doubts": ["Some of these results are doubtful; see the notes after them."], "notes_on_the_results": {"doubts": ["On PET-MAD 109 of 112 starts of MoO2I2* on the clean face broke up, so it may split as it lands. Its state is only the lowest that stayed whole."]}, "run_times": ["a search for a fragment's layers with the learned potential PET-MAD (100 atoms): 1,037 s on 16 vCPUs (AMD EPYC).", "anneals by molecular dynamics, and relaxations with a learned potential, and not DFT (88 atoms): 86 s on one shared H100.", "relaxations with a learned potential, and not DFT, 2 runs (88 to 93 atoms): 1 to 2 s each on one shared H100.", "rev-vdW-DF2 relaxation of a slab in our DFT code, 11 runs (88 to 93 atoms): 40 to 938 s each on 16 vCPUs (AMD EPYC, Intel Xeon).", "rev-vdW-DF2 single point on a slab in our DFT code, with a search for lower electronic states, 7 runs (88 to 93 atoms): 22 to 1,267 s each on 16 vCPUs (AMD EPYC, Intel Xeon).", "a search for a fragment's poses with the learned potential PET-MAD (69 atoms): 658 s on 16 vCPUs (AMD EPYC).", "a search for a fragment's poses among spectators with the learned potential PET-MAD (93 atoms): 1,174 s on 16 vCPUs (AMD EPYC).", "r²SCAN+rVV10 single point on a slab in our DFT code, with a search for lower electronic states, 4 runs (88 to 93 atoms): 134 to 930 s each on 16 vCPUs (AMD EPYC, Intel Xeon).", "optB88-vdW single point on a slab in our DFT code, with a search for lower electronic states, 4 runs (88 to 93 atoms): 40 to 401 s each on 16 vCPUs (AMD EPYC).", "RPBE single point on a slab in our DFT code, with a search for lower electronic states, 4 runs (88 to 93 atoms): 44 to 850 s each on 16 vCPUs (AMD EPYC, Intel Xeon).", "rev-vdW-DF2 force constants of an adsorbate by finite differences in our DFT code (93 atoms): 719 s on 16 vCPUs (Intel Xeon).", "rev-vdW-DF2 relaxation with a molecule's height held in our DFT code, with the learned potential PET-MAD choosing the steps, 2 runs (93 atoms): 263 to 339 s each on 16 vCPUs (AMD EPYC)."]}